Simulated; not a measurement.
{"formula": "NiSbO(PO4)2", "space_group": "Pnma", "property": "band gap", "method": {"name": "HSE06, without phonons or spin–orbit coupling, but for the values that name the coupling", "program": "dft", "known_error": "In our tests on 44 magnetic insulators of 3d metals, HSE06 missed the measured gap, mostly an edge of absorption, by 0.7 eV on average, and was usually too wide."}, "notes": ["That is with the moments along c, and is only an estimate, since a magnet's band edges may be other states in the two methods.", "The remaining notes are on the crystal's structure and ground state.", "r²SCAN+U can choose the wrong magnetic order, or give one to a crystal that really has none."], "structure": {"cell": {"a": 13.649, "b": 6.31, "c": 7.776}, "sites": [["Ni", "4a", 0, 0, 0], ["Sb", "4c", 0.1218, 0.25, 0.3399], ["P", "4c", 0.3112, 0.25, 0.4228], ["P", "4c", 0.4428, 0.25, 0.8439], ["O", "4c", 0.0085, 0.25, 0.4977], ["O", "4c", 0.0357, 0.25, 0.1439], ["O", "4c", 0.2163, 0.25, 0.5381], ["O", "4c", 0.2584, 0.25, 0.242], ["O", "4c", 0.5002, 0.25, 0.676], ["O", "8d", 0.1268, 0.5596, 0.3513], ["O", "8d", 0.1307, 0.5466, 0.9511]], "relaxed_in": "r²SCAN+U (U = 2.4 eV on Ni)", "starting_structure": "a calculated one from the Alexandria database"}, "values": {"band_gap_eV": 2.19, "gap_type": "direct", "valence_top_at": "Γ", "conduction_bottom_at": "Γ", "least_direct_gap_eV": 2.19, "band_gap_with_spin_orbit_eV": 2.19, "sizes_of_the_largest_moments_within_atomic_spheres_μB": {"Ni": 0.97}}, "ground_state": {"method": "r²SCAN+U", "program": "dft", "energy_above_hull_meV_per_atom": 109, "band_gap_eV": 0.81, "band_gap_with_spin_orbit_eV": 0.81, "magnetic_order": "antiferromagnetic"}, "notes_on_the_results": {"notes": ["Spin–orbit coupling doesn't change the gap in r²SCAN+U on this structure, and so is taken not to change HSE06's."]}, "run_times": {"this_property": ["HSE06 single point with band energies (52 atoms, 18 k-points, bands at 6 k-points, spin-polarised): 1.8 min on 32 vCPUs (AMD EPYC)."]}}